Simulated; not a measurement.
{"formula": "CeIr2B2", "space_group": "Fddd", "property": "electric field gradients and quadrupole couplings", "method": {"name": "r²SCAN", "program": "dft", "known_error": "These runs use the DFT code's usual PAW data, as the ground state did."}, "notes": ["The gradients are for atoms at rest. Vzz is the tensor's principal value of largest size. A coupling is the size of eQVzz/h, for the isotope's tabulated quadrupole moment Q (Stone, IAEA, INDC(NDS)-0833, 2021).", "Spin–orbit coupling is left out, which can move the gradients at and beside Ce and Ir. In our tests it moved some heavy elements' by next to nothing, and Bi's in Bi₂Se₃ by over half.", "The gradients are those of the magnetic state, whose order, uneven filling of the orbitals or slight distortion can give a site a gradient or an asymmetry that the structure's symmetry forbids. Where it makes a site's atoms differ, the largest is given. An NQR line leaves out the hyperfine field of that order, which would split it.", "The remaining notes are on the crystal's structure and ground state.", "r²SCAN leaves the 4f electron of trivalent Ce at the Fermi level, which can make an insulator a metal. A partly filled 4f shell has several states in r²SCAN, and a calculation can end in one that is up to 0.1 eV per atom above the lowest.", "r²SCAN can give a metal moments that are too large, or that the real one lacks, and can choose the wrong order."], "caution": "Some of these results are doubtful; see the notes after them.", "values": {"sites": {"Ce": {"Vzz_1e21_V_per_m2": null}, "Ir": {"Vzz_1e21_V_per_m2": 21.8, "asymmetry": 0.52, "Vzz_axis": "at 69° to its shortest bond (to B)", "isotope": "191Ir", "quadrupole_coupling_size_MHz": 430, "highest_NQR_line_MHz": 224}, "B": {"Vzz_1e21_V_per_m2": 1.13, "asymmetry": 0.94, "isotope": "11B", "quadrupole_coupling_size_MHz": 1.1, "highest_NQR_line_MHz": 0.629}}}, "structure": {"origin_choice": 2, "cell": {"a": 6.041, "b": 9.397, "c": 10.608}, "sites": [["Ce", "8a", 0.125, 0.125, 0.125], ["Ir", "16g", 0.125, 0.125, 0.4947], ["B", "16f", 0.125, 0.4466, 0.125]], "relaxed_in": "r²SCAN", "starting_structure": "a measured one from the Crystallography Open Database"}, "ground_state": {"method": "r²SCAN", "program": "dft", "energy_above_hull_meV_per_atom": 0, "magnetic_order": "ferromagnetic", "kind_of_order_is_decided_in_this_method": false}, "notes_on_the_results": {"notes": ["In 10²¹ V/m², Vzz comes out as +12.9 (asymmetry 0.39) at Ce. That isn't given as a value, since the f shell may be partly filled, and this calculation can't be relied on for which of its orbitals are filled.", "By Löwdin's projections in the DFT code, Ir's d orbitals hold 7.81 electrons, and dxy + dx²−y² − (dxz + dyz)/2 − dz² is −0.28, with z along the axis of Vzz. These counts move charge from anions to cations, so they compare only between sites with like neighbours, and to about 0.03 electron. A positive imbalance makes Vzz more positive, but uneven p orbitals, which aren't counted, often outweigh it.", "The gradient at Ir is less sure than the known error says.", "At B, a coarser mesh of k-points may change the gradient by up to a quarter, or by 0.04 × 10²¹ V/m² where it is small.", "Where the asymmetry is near 1, Vzz's sign and axis say little.", "The remaining notes are on the crystal's structure and ground state.", "The magnetic order is undecided, since the lowest states are too close to rank with confidence."]}, "run_times": {"this_property": ["r²SCAN single point with electric field gradients (10 atoms, 2,880 k-points, spin-polarised): 89 s on 16 vCPUs (Intel Xeon).", "r²SCAN single point with electric field gradients on a coarser k-mesh as a check (10 atoms, 1,296 k-points, spin-polarised): 2.1 min on 16 vCPUs (Intel Xeon).", "r²SCAN single point (10 atoms, 576 k-points, spin-polarised): 79 s on 16 vCPUs (AMD EPYC).", "Together these used 79 vCPU-minutes."]}}